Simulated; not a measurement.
{"film": "amorphous InGaZnO₄ of low density (5.53 g/cm³)", "defect": "one added Cl", "series": "Added Cl atoms in amorphous InGaZnO₄ of low density (5.53 g/cm³), from site to site", "method": "Plane-wave PAW DFT in our DFT code, at the one k-point (¼, ¼, ¼) and at the film's own fixed lattice. r²SCAN found the structures, with the middle of a smooth cutoff at 330 eV in the searches and then at 540 eV. HSE06, DD-PBE0 and HISS are single points at those structures, at 510 eV. DD-PBE0 has 1/ε∞ = 0.292 of exact exchange, by the film's calculated ε∞, and HISS is a double range-separated hybrid. An even number of electrons was relaxed without spin, and then tested for a lower magnetic state in r²SCAN, but not in the hybrids. \"HSE06, relaxed\" is no single point, but has each structure converged again in HSE06. At each charge DFT relaxed starting structures about the site. Where a first round of those gave a form of the wanted sort, with an even number of electrons, a learned potential proposed more. The lowest form of that sort was taken, which needn't be the lowest in the cell. Where hops were searched, it then settled, step by step, into any lower minimum that it reaches with its charge kept, either over less than 0.2 eV or, if that minimum is no hop away, by a way no higher than its lowest hop. The film wasn't annealed about it. Only the ion Cl⁻ was searched, between the film's atoms or in the place of an O that it pushes out. The first starts lay within about 3.5 Å of the chosen O, and were followed wherever they relaxed to. A formation energy has the Fermi level at the same method's conduction edge, counts Cl from ½Cl₂ at rest, and has Kumagai and Oba's correction for a charge's images. The edges are from a 2×2×2 mesh through Γ. Electrons that spread over more than a quarter of the atoms are the band's, and give no value. Atoms' charges and spins, lengths and harmonic wavenumbers are r²SCAN's, the last with all but the defect's own atoms held. A free energy adds the ideal gases, those atoms' modes and an O₂'s spin states, less the chosen O's three modes for each O of the film that those atoms include or replace, and no other change in the film's vibrations or edges. To see whether the glass itself had relaxed, each of r²SCAN's forms was undone and relaxed, which can miss a gain. A form one hop away wasn't, and may include one. It's the end of a hop that was recorded, and others may end lower. In, Ga and Zn count as bonded to O, F or N within 2.65, 2.35 and 2.5 Å, and to Cl within 0.35 more. Two anions are bonded within 2.1 Å, or 2.3 with Cl. A metal's count of O leaves out an added O₂. Its bond to O is broken or made if it passes that length by 0.15 Å on both sides. Coordinates are in Å from the middle of the defect's anions, or from the O that has most of a lone hole, as are a form's distances to the chosen site and to other forms. The film's change leaves out any atom that is added or taken out, with its bonds.", "film's_making": "The film is modelled by 8 cubic, periodic and stoichiometric cells of 168 atoms, with no surface and no hydrogen of their own. A learned potential cooled each from a melt, at 10 K/ps from 1,900 to 700 K, in a swollen box that it then released, which left it less dense, with wider voids. r²SCAN relaxed the cells to zero pressure, though a cube keeps a shear stress of about 1 GPa, and aged them: it put a vacancy (neutral, and +2) or a proton at each O, or a hydride beside each metal atom, relaxed, undid that and relaxed again, and kept any form that was over 0.04 eV lower with no O–O or metal–metal bond. A wider search can still find lower ones. A sputtered or ALD film isn't made so, and its structure may differ.", "known_errors": "At 30 sites of ten such defects in three compositions, r²SCAN's search was repeated with up to twice the starts and other random shakes. Of their 55 forms, 51 kept their energy within 0.05 eV. The other four differed by 0.3 to 0.5 eV (20 to 35% of r²SCAN's mean gap), two each way, so a search can miss a lower form. In cells four times as large, relaxed again in r²SCAN at the lower cutoff and with no new search, 55 formation energies moved by 0.13 eV, and 39 levels by 0.12 (root mean squares; both about 9% of that gap). Those of charged added O, of two holes and of two trapped electrons moved by up to 0.5. At the same structures, 16 r²SCAN levels differed in VASP by 0.04 eV, and 47 formation energies by 0.08 (root mean squares; 3 and 6% of that gap).", "lab_check": "No energy or level of this defect in an amorphous film was compared with a measurement, so those and their trends with composition are unchecked. In crystals, the enthalpies of making ZnCl₂, GaCl₃ and InCl₃ from their metals' oxides and Cl₂, with O₂ given off, were compared with measured ones, at 298 K and with r²SCAN's harmonic modes. HSE06's were 0.06 eV off for each Cl (a root mean square; 25% of these small enthalpies), within our bar of 0.2 eV, r²SCAN's 28%, DD-PBE0's 24% and HISS's 9%. HSE06's changes between metals were off by 12% of the measured changes, within our bar of 50%. None has dispersion, which would lower these open crystals, so errors may cancel there. HSE06's gap of amorphous InGaZnO₄ is 21% under measured ones, and DD-PBE0's and HISS's are 8 to 9% over.", "cell": {"atoms": "In24 Ga24 Zn24 O96", "side_Å": 13.11, "film's_density_g/cm³": 5.53}, "site": "cell 1, site 111, an O that was chosen at random, apart from its cell's others", "cell's_gap_eV": {"r²SCAN": 1.36, "HSE06": 2.53, "DD-PBE0": 3.64, "HISS": 3.42, "HSE06, relaxed": 2.61}, "calculated_static_permittivity_in_the_correction": 11.0, "charges": [{"charge": "−1", "starting_structures": "45", "it_is": "a chloride ion", "its_anions": [{"atom": "Cl", "its_metals_(and_how_many_O_each_has)": "Zn at 2.37 Å (3 O), In at 2.57 Å (4 O), Zn at 2.73 Å (5 O)", "Bader_charge_e": -0.64}], "from_the_chosen_site_Å": 5.45, "film's_change": {"furthest_move": "O by 2.51 Å", "move_over_0.5_Å": "12 O, 2 In and 2 Ga", "bonds_broken": "7 In–O, 2 Ga–O and 1 Zn–O", "bonds_made": "7 In–O, 3 Ga–O and 1 Zn–O"}, "atoms_within_3.5_Å_xyz": "Cl 0.00 0.00 0.00; Zn 2.19 0.53 0.74; In 1.29 -1.39 -1.73; Zn -1.29 2.41 0.08; O 1.16 -2.68 -0.12; O 0.41 2.81 1.14; O -2.88 1.17 0.02; O 2.61 1.86 -0.60; O 1.44 0.29 -3.09; O -2.07 -0.75 2.65; Ga -3.36 -0.34 -0.87", "its_own_atoms'_wavenumbers_cm⁻¹": [240, 192, 122], "formation_energy_eV": {"r²SCAN": -1.46, "HSE06": -1.45, "DD-PBE0": -1.98, "HISS": -2.04, "HSE06, relaxed": -1.48}, "of_which_the_images'_correction_in_r²SCAN_eV": 0.12, "to_add_for_a_free_energy_eV": {"against": "1 bar of Cl₂"}}], "notes": ["At charge −1, this is the form into which it settled while its hops were searched, 0.54 eV under the first search's lowest in r²SCAN.", "At charge −1, the film doesn't go back once the defect is undone, but in r²SCAN stays 0.37 eV over where it began."], "note_on_the_runs": "A run of rough relaxations has up to four, with the time of all and the steps of the longest.", "run_times": ["rough r²SCAN relaxations of a search, in our DFT code, 19 runs (168 to 169 atoms): 64 to 2,014 s each on 4 vCPUs (AMD EPYC, Intel Xeon).", "relaxations with a learned potential, and not DFT (169 atoms): 7 s on one shared H100.", "r²SCAN relaxation and single point, in our DFT code, 3 runs (168 to 169 atoms): 199 to 319 s each on 8 vCPUs (AMD EPYC, AMD EPYC 9755, Intel Xeon).", "single points in HSE06, DD-PBE0, HISS, with the search for lower states, in our DFT code, 2 runs (169 atoms): 53 s each on one H100.", "HSE06 relaxation and single point, in our DFT code, 2 runs (169 atoms): 33 to 47 s each on one H100.", "r²SCAN force constants by finite differences, in our DFT code, 3 runs (168 to 169 atoms): 212 to 266 s each on 8 vCPUs (AMD EPYC, Intel Xeon).", "the molecule Cl₂ in each method, with its modes, in our DFT code (2 atoms): 701 s on 8 vCPUs (Intel Xeon).", "rough r²SCAN relaxations of a search, in our DFT code (168 atoms): 42 s on 8 vCPUs (AMD EPYC).", "r²SCAN relaxation and single point, in our DFT code (168 atoms): 12 s on one H200.", "single points in HSE06, DD-PBE0, HISS, with the search for lower states, in our DFT code (168 atoms): 39 s on one H200.", "HSE06 relaxation and single point, in our DFT code (168 atoms): 20 s on one H200.", "single points in r²SCAN, HSE06, DD-PBE0, HISS, with the search for lower states, in our DFT code (168 atoms): 120 s on one H200.", "single points in HSE06, with the search for lower states, in our DFT code (168 atoms): 39 s on one H200."]}